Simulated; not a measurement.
{"formula": "Sr2GdSbO6", "space_group": "P2_1/c", "property": "surface energy and band edges", "of": {"face": "(1 0 -1)", "termination": "O, with O at 0.21 Å and O at 0.86 Å beneath it as cut"}, "method": {"name": "r²SCAN on a slab, with HSE06 for the band edges that are marked so", "program": "dft", "known_error": "Magnets with a gap are untested, and on ten faces of other crystals ionisation energies were on average 0.8 eV too low in r²SCAN and 0.4 eV off in HSE06, and up to 1.7 and 1.1 too low."}, "notes": ["The slab was started in the crystal's magnetic order, and no other was tried at the face.", "The band edges are the crystal's own, and leave out the face's states in the gap.", "The moments are sizes, for each element's outermost atoms, however deep those lie. Each is within a sphere whose radius is about 0.4 of its atom's shortest bond, so a change in that bond at the face changes the value by that alone.", "The cut breaks 12.2 Sr–O (2.53 to 2.80 Å), 4.1 Gd–O (2.28 Å) and 4.1 Sb–O (1.99 Å) bonds per nm², for the two new faces together.", "The slab's atoms weren't shaken in DFT, so any distortion that orders the orbitals at the face may have been missed. In our tests with a U on six faces whose ions have a choice of orbitals, shaking lowered two surface energies, by 12 and 23%.", "The slab is bare and stoichiometric. A learned potential (PET-OMat, with Tb for Gd) chose its cut and starting positions, from which r²SCAN relaxed it, with its middle held. A reconstruction may have been missed.", "The values leave out spin–orbit coupling.", "The remaining notes are on the crystal's structure and ground state.", "The gap in r²SCAN is typically 20 to 30% too narrow, by our tests.", "r²SCAN can choose the wrong magnetic order, or give one to a crystal that really has none."], "caution": "The crystal's structure or ground state is in some doubt; see the notes after the results.", "structure": {"cell": {"a": 5.841, "b": 5.915, "c": 10.124, "beta": 124.95}, "sites": [["Sr", "4e", 0.2594, 0.0367, 0.7504], ["Gd", "2a", 0, 0, 0], ["Sb", "2d", 0.5, 0, 0.5], ["O", "4e", 0.1863, 0.0241, 0.2674], ["O", "4e", 0.27, 0.6962, 0.0414], ["O", "4e", 0.3525, 0.2275, 0.0449]], "relaxed_in": "r²SCAN", "starting_structure": "a calculated one from the Open Quantum Materials Database", "slab": {"atoms": 60, "thickness_A": 17.5, "surface_cell": {"a": 5.91, "b": 8.3, "gamma": 90.0}}}, "values": {"surface_energy_J_per_m2": 1.28, "ionisation_energy_eV": 6.03, "electron_affinity_eV": 1.5, "ionisation_energy_hse06_eV": 6.86, "electron_affinity_hse06_eV": 1.25, "gap_at_face_eV": 2.89, "filled_surface_states_above_valence_top_eV": 0.39, "empty_surface_states_below_conduction_bottom_eV": 1.25, "tensile_surface_stress_averaged_over_directions_N_per_m": 1.4, "outer_atoms_move_out_from_slab_middle_A": {"O": -0.38}, "moment_within_spheres_of_topmost_atoms_μB": {"Gd": 6.75}, "their_moment_within_spheres_in_the_crystal_μB": {"Gd": 6.84}}, "ground_state": {"method": "r²SCAN", "program": "dft", "energy_above_hull_meV_per_atom": 0, "magnetic_order": "antiferromagnetic", "kind_of_order_is_decided_in_this_method": false}, "notes_on_the_results": {"notes": ["The remaining notes are on the crystal's structure and ground state.", "Learned potentials relaxed some other structures of this formula and put them higher, and DFT didn't calculate them, so one may still be lower.", "The magnetic order is undecided, since the lowest states are too close to rank with confidence.", "The gap depends on the order: in r²SCAN and on the same k-points, another state, with a net moment of 7.0 μB per formula unit, has a gap that is 0.17 eV narrower."]}, "run_times": {"this_property": ["The learned potential PET-OMat, first guess at the structure, which DFT may not use (20 atoms): 8 s on 4 vCPUs (AMD EPYC).", "The learned potential PET-OMat, screening and relaxations of candidate slabs, 3 runs (at most 96 atoms): from 86 s (1 face) to 4.8 min (14 faces) on 16 vCPUs (AMD EPYC), summing to 7.8 min.", "r²SCAN single point, 13 runs (spin-polarised): from 12 s (20 atoms, 60 k-points) to 2.8 min (60 atoms, 12 k-points, cell with vacuum) on 16 vCPUs (Intel Xeon), summing to 17 min.", "r²SCAN relaxation in a fixed cell, 6 runs (spin-polarised, cell with vacuum): from 76 s (40 atoms, 6 k-points, 7 steps) to 2.7 min (60 atoms, 6 k-points, 8 steps) on 16 vCPUs, summing to 11 min.", "r²SCAN single point with band energies, 3 runs (60 atoms, spin-polarised, cell with vacuum): from 5.1 min (16 k-points, bands at 38 k-points) to 6.8 min (12 k-points, bands at 29 k-points) on 16 vCPUs (Intel Xeon), summing to 18 min.", "r²SCAN single point with band energies, 2 runs (20 atoms, 24 k-points, bands at 1 k-point, spin-polarised): 26 to 44 s each on 4 vCPUs (Intel Xeon).", "HSE06 single point with band energies (20 atoms, 24 k-points, bands at 4 k-points, spin-polarised): 86 s on 16 vCPUs (Intel Xeon).", "HSE06 single point, 3 runs (40 atoms, spin-polarised, cell with vacuum): from 2.3 min (6 k-points) to 2.4 min (9 k-points) on 16 vCPUs (Intel Xeon), summing to 7.1 min.", "Together these used 17 vCPU-hours.", "These runs were for 3 cuts of its faces together."]}}